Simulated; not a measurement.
{"formula": "CaY5", "space_group": "P-62m", "property": "orbital make-up of the electronic states", "method": {"name": "r²SCAN, with Löwdin's projections of the states", "program": "our DFT code", "known_error": "In our tests on 61 crystals, our DFT code and VASP agreed within 0.05 eV on a centre and 1 point on a share nine times in ten, but another choice of orbitals often changes a share by 10 to 60% of itself, and typically moves a centre by 0.1 eV, or by 0.3 for an early metal's d and 0.7 for a metal's p."}, "notes": ["Our DFT code projects the states on free atoms' orbitals, made orthogonal by Löwdin's method, and our own script averages over energy, so counts and shares are approximate.", "A shell's centre is the mean energy of the middle 80% of its filled states, over all its element's atoms, and its marks are the means around their 10% and 90% points. Its count includes its share of the bonds, so a formally empty shell has one too.", "Energies are from the Fermi level, and states are counted down to −17 eV. A shell may have gaps between its marks, so its centre is a mean and needn't be a level. Weight in a distant band can pull a mark far out, and the centre too.", "Densities of states are of both spins, and are converged to about 5%, except beside narrow peaks and in dips. Those at the Fermi level are averaged over about 0.1 eV, so beside a steep edge they take in its tail.", "The rest of the states lies in shells that aren't named, such as most elements' outer s, or in no orbital, as between the atoms. Most metals' empty p shells aren't projected on, so their neighbours' counts and shares take in part of that weight.", "The empty d shell of Ca is projected on for the shares, and not for the counts.", "The d shells of Ca and Y are wide enough to take in part of the neighbours' states, so their weight in the filled states and at the Fermi level can be too high.", "The remaining notes are on the crystal's structure and ground state.", "r²SCAN can give a metal moments that are too large, or that the real one lacks, and can choose the wrong order."], "caution": "The crystal's structure or ground state is in some doubt; see the notes after the results.", "structure": {"cell": {"a": 6.361, "c": 5.902}, "sites": [["Ca", "1a", 0, 0, 0], ["Y", "2c", "1/3", "2/3", 0], ["Y", "3g", 0.336, 0, 0.5]], "relaxed_in": "r²SCAN", "starting_structure": "a calculated one from the Alexandria database"}, "values": {"filled_shells": {"Y 4d": {"electrons_per_atom": 2.1, "centre_eV": -0.98, "lower_mark_eV": -2.0, "upper_mark_eV": -0.3}}, "states_at_the_fermi_level_per_eV_per_atom": 0.67, "mean_states_per_eV_per_atom_in_ranges_from_the_fermi_level": {"−1.5 to 0 eV": 1.13, "−0.3 to 0 eV": 0.58, "0 to 0.3 eV": 0.94, "0 to 1.5 eV": 1.48}, "shares_at_the_fermi_level_percent": {"Y 4d": 79, "Ca 3d": 6, "the rest": 15}, "states_at_the_fermi_level_per_eV_per_atom_of_its_element": {"Ca 3d": 0.24, "Y 4d": 0.64}}, "ground_state": {"method": "r²SCAN", "program": "our DFT code", "energy_above_hull_meV_per_atom": 39, "magnetic_order": "antiferromagnetic"}, "notes_on_the_results": {"notes": ["Within 1.5 eV of the Fermi level the density of states, per eV and atom and averaged over about 0.1 eV, is highest (1.99) at the upper end of that range. Within 1.5 eV of the Fermi level it is lowest (0.60) at −0.10 eV.", "The remaining notes are on the crystal's structure and ground state.", "In its magnetic order, a distortion shifts atoms by up to 0.02 Å, which is averaged out in the structure that is given."]}, "run_times": {"this_property": ["Our DFT code, r²SCAN single point with density of states, 2 runs (12 atoms, 147 k-points, 864-point k-mesh for the density of states, spin-polarised): 92 s to 2.4 min each on 16 vCPUs (Intel Xeon).", "Of these, the runs added for the analysis of the shells (methods run: r²SCAN) used 38 vCPU-minutes.", "Of these, the runs added for the analysis of the Fermi level (methods run: r²SCAN) used 25 vCPU-minutes.", "A calculation may also rest on runs that weren't added for it."]}}